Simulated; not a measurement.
{"formula": "C7H12O10PbS", "space_group": "P-1", "property": "band gap", "method": {"name": "HSE06, without phonons or spin–orbit coupling, but for the values that name the coupling", "program": "dft", "known_error": "In our tests on crystals other than halides to which it gave 4 to 6 eV, HSE06 missed 14 measured band gaps by 0.4 eV on average, nearly always too narrow, and 28 edges of absorption by as much, either way."}, "notes": ["The change that spin–orbit coupling makes to the gap is from HSE06 made self-consistent with it.", "Coordinates of k are in the reciprocal axes of the conventional cell."], "values": {"band_gap_eV": 4.32, "gap_type": "indirect", "valence_top_at": "zone-boundary point k = (0.5, 0.5, 0)", "conduction_bottom_at": "zone-boundary point k = (0, 0.5, 0)", "least_direct_gap_eV": 4.44, "least_direct_gap_at": "zone-boundary point k = (0, 0.5, 0)", "band_gap_with_spin_orbit_eV": 4.28, "least_direct_gap_with_spin_orbit_eV": 4.4}, "structure": {"cell": {"a": 7.397, "b": 8.999, "c": 9.753, "alpha": 69.82, "beta": 76.94, "gamma": 78.94}, "sites": [["Pb", "2i", 0.2366, 0.1358, 0.4494], ["H", "2i", 0.0557, 0.5968, 0.7227], ["H", "2i", 0.0268, 0.2761, 0.9852], ["H", "2i", 0.0969, 0.8108, 0.7634], ["H", "2i", 0.0439, 0.5034, 0.3369], ["H", "2i", 0.2068, 0.4844, 0.1268], ["H", "2i", 0.2296, 0.202, 0.7744], ["H", "2i", 0.2651, 0.5916, 0.8767], ["H", "2i", 0.347, 0.6654, 0.7035], ["H", "2i", 0.3879, 0.4062, 0.0567], ["H", "2i", 0.399, 0.4503, 0.4027], ["H", "2i", 0.4145, 0.7495, 0.0713], ["H", "2i", 0.4924, 0.3147, 0.5257], ["C", "2i", 0.1013, 0.0529, 0.1471], ["C", "2i", 0.1108, 0.1604, 0.0032], ["C", "2i", 0.2144, 0.9048, 0.1701], ["C", "2i", 0.2245, 0.1185, 0.8856], ["C", "2i", 0.3296, 0.8643, 0.0515], ["C", "2i", 0.3339, 0.9698, 0.9079], ["C", "2i", 0.4586, 0.9274, 0.7816], ["O", "2i", 0.0093, 0.9135, 0.7354], ["O", "2i", 0.0318, 0.6854, 0.3731], ["O", "2i", 0.0663, 0.4171, 0.2932], ["O", "2i", 0.1839, 0.8441, 0.4579], ["O", "2i", 0.2311, 0.6515, 0.7762], ["O", "2i", 0.3072, 0.5074, 0.0397], ["O", "2i", 0.3732, 0.6515, 0.344], ["O", "2i", 0.4212, 0.1954, 0.1939], ["O", "2i", 0.4418, 0.3349, 0.4358], ["O", "2i", 0.4486, 0.0174, 0.6496], ["S", "2i", 0.1997, 0.7624, 0.3485]], "relaxed_in": "r²SCAN+rVV10", "starting_structure": "a measured one from the Crystallography Open Database"}, "ground_state": {"method": "r²SCAN+rVV10", "program": "dft", "energy_above_hull_meV_per_atom": 105, "band_gap_eV": 3.55, "band_gap_with_spin_orbit_eV": 3.52, "magnetic_order": "none"}, "run_times": {"this_property": ["HSE06 single point with band energies, 2 runs (62 atoms): 17 s (8 k-points, bands at 2 k-points) and 34 s (12 k-points, bands at 6 k-points) on 16 vCPUs (AMD EPYC).", "HSE06+SOC single point with band energies (62 atoms, 8 k-points, bands at 2 k-points): 2.1 min on 32 vCPUs (AMD EPYC).", "Together these used 80 vCPU-minutes."]}}